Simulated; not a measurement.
{"formula": "Rb3AgCu2Cl8", "space_group": "C2/m", "property": "magnetic ground state among collinear orders", "method": {"name": "r²SCAN+U+rVV10 (U = 3 eV on Cu)", "program": "dft", "known_error": "It can choose the wrong order, or give one to a crystal that really has none, and on three antiferromagnets of divalent Cu in our tests, r²SCAN with a U made the strongest coupling 1.3 to 1.9 times the measured one. Its competing phases and elements may have used any of our builds. Put on one zero, their energies agreed within 0.13 meV per atom in nine of ten, but about one magnetic run in fifty ended in another state."}, "notes": ["The moments are spins alone, and a site's is that within a sphere whose radius is about 0.4 of its atom's shortest bond.", "A label such as Cl2 counts that element's sites, in the structure's order.", "In our tests on five chlorides and bromides, the gap in r²SCAN with a U was up to 1.5 eV too narrow.", "Where Cu is beyond divalent, the gap and the moments can be false: r²SCAN with a U gave both to LaCuO₃, whose films are paramagnetic metals (Wang et al., arXiv:2504.07369, 2025)."], "caution": "Some of these results are doubtful; see the notes after them.", "values": {"magnetic_order": "antiferromagnetic", "kind_of_order_is_decided_in_this_method": true, "net_moment_μB_per_formula_unit": 0.0, "site_moments_μB": {"Cu": [0.46, -0.46], "Cl2": [0.06, -0.06], "Cl3": [0.08, -0.08]}, "list_of_orders_from_another_structure_or_filling": [{"order": "the ground state's order (spins opposed in all of the Cu–Cu pairs at 5.41 Å and all at 6.78 Å)", "energy_meV_per_magnetic_atom": -12.0}, {"order": "parallel spins (0.3 μB on Ag)", "energy_meV_per_magnetic_atom": 0}, {"order": "spins opposed in 1/3 of the Ag–Cu pairs at 4.85 Å, 1/3 of the Cu–Cu pairs at 5.41 Å and 2/3 at 6.78 Å (0.2 μB on Ag and 0.3 μB on Cu)", "energy_meV_per_magnetic_atom": 0.1}]}, "structure": {"cell": {"a": 12.15, "b": 7.015, "c": 9.048, "beta": 90.39}, "sites": [["Rb", "2a", 0, 0, 0], ["Rb", "4i", 0.3338, 0, 0.3817], ["Ag", "2c", 0, 0, 0.5], ["Cu", "4i", 0.3369, 0, 0.8084], ["Cl", "4i", 0.1634, 0, 0.6689], ["Cl", "4i", 0.292, 0, 0.0393], ["Cl", "8j", 0.0799, 0.2614, 0.3076]], "relaxed_in": "r²SCAN+U+rVV10 (U = 3 eV on Cu)", "starting_structure": "a calculated one from the Alexandria database"}, "ground_state": {"method": "r²SCAN+U+rVV10", "program": "dft", "energy_above_hull_meV_per_atom": 54}, "notes_on_the_results": {"notes": ["By their coarse meshes of k-points, the list's energies can be several meV off.", "The runs in the list of orders had another structure, spin state or filling of the orbitals than the ground state, so their energies don't measure the coupling of its spins.", "The crystal's relaxation began in space group P-3m1 with 14 atoms in the primitive cell, and didn't keep that symmetry.", "Spins are opposed in all of the Cu–Cu pairs at 5.25 Å and in all at 5.37 Å. The spins form alternating (001) layers, 3.5 to 5.6 Å apart.", "This is the lowest state found from ten collinear starts. The list's distances and energies, per Cu, are from rougher runs with fewer k-points, on the structure to which parallel spins first relaxed. With the two compared states relaxed and with the full k-points, this state lies 11.8 meV per Cu below parallel spins. The list leaves out further states, from +0.3 up.", "Parallel spins gain 69 meV per Cu by a distortion that changes the crystal's symmetry, to which an opposed order led, and the comparison allows for that.", "The electrons with a U may settle in several states, and this is the lowest that a search found in this cell."]}}